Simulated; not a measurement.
{"material": "amorphous Si₅₂Al₃₄La₁₄ oxynitride with 10% N", "nominal_atomic_percent": {"Al": 12.7, "La": 5.23, "N": 6.26, "O": 56.37, "Si": 19.43}, "how_its_cells_were_made": "The learned potential PET-MAD-S 1.6 cooled 6 melts of about 99 atoms (starting temperature 3800 to 4300 K) at 84 to 94 K/ps, with its pressure corrected to DFT's, to 45% of their starting temperature, and then to 300 K in a few ps. VASP, in r²SCAN+rVV10 without spin, then relaxed each glass's atoms and volume at 0 K. Springs kept the hot anions from pairing. So fast a quench leaves more disorder than a real glass has, and the composition may really crystallise or unmix.", "cell": "Number 6 of 6. One cell's values scatter about the glass's.", "atoms_in_the_cell": {"Al": 13, "La": 5, "N": 6, "O": 56, "Si": 19}, "structure": {"method": "A learned potential's quench, last relaxed in r²SCAN+rVV10 by our DFT code.", "cubic_cell_side_angstrom": 10.952, "positions_angstrom": {"Al": [[2.67, 0.72, 3.61], [1.61, 10.14, 6.28], [9.17, 0.68, 9.07], [5.71, 3.99, 1.05], [9.04, 8.56, 9.53], [6.46, 1.12, 7.6], [4.63, 6.32, 7.18], [2.23, 0.36, 0.91], [10.28, 8.34, 6.39], [0.81, 9.71, 9.38], [8.28, 4.25, 0.56], [7.58, 1.4, 0.94], [8.79, 5.54, 4.79]], "La": [[1.86, 1.86, 8.28], [5.56, 8.92, 4.97], [5.44, 5.08, 4.39], [3.28, 7.9, 10.68], [0.32, 2.49, 4.16]], "N": [[1.91, 3.67, 1.47], [5.19, 5.32, 8.58], [5.59, 7.21, 10.43], [6.14, 10.26, 2.98], [9.28, 1.75, 5.44], [4.7, 3.36, 10.54]], "O": [[6.2, 5.5, 2.01], [9.8, 7.67, 10.78], [8.8, 5.78, 1.4], [1.35, 0.86, 2.34], [0.44, 5.73, 0.41], [5.67, 10.88, 6.57], [7.81, 4.06, 4.65], [0.97, 3.72, 9.84], [10.0, 7.44, 4.95], [10.12, 10.06, 6.27], [3.24, 1.12, 10.52], [6.95, 4.84, 10.58], [8.78, 5.63, 6.5], [10.25, 2.1, 8.77], [5.56, 1.19, 9.07], [3.15, 5.11, 3.42], [9.63, 7.64, 7.93], [3.63, 5.22, 6.13], [3.59, 1.52, 6.94], [1.43, 0.37, 4.99], [7.27, 7.96, 1.5], [2.91, 5.37, 10.36], [5.22, 9.45, 0.57], [1.37, 3.46, 6.3], [1.12, 8.37, 6.53], [8.33, 0.69, 2.33], [7.26, 3.09, 1.36], [3.35, 9.81, 6.31], [1.39, 5.91, 7.35], [4.14, 0.37, 4.5], [8.19, 0.34, 7.56], [1.32, 10.62, 7.97], [1.64, 10.01, 10.86], [10.59, 7.34, 2.38], [4.67, 3.46, 2.38], [3.59, 10.85, 2.02], [5.82, 6.83, 6.04], [3.02, 3.95, 8.24], [7.95, 10.41, 4.89], [6.89, 2.57, 6.69], [10.38, 5.19, 3.98], [1.3, 8.02, 9.08], [3.46, 7.47, 7.82], [9.65, 3.46, 0.03], [2.68, 7.18, 1.71], [6.84, 1.73, 4.22], [1.56, 6.99, 4.11], [10.01, 10.05, 9.33], [7.7, 6.53, 8.82], [4.26, 7.34, 3.85], [7.7, 6.56, 3.78], [5.68, 1.02, 0.78], [2.71, 2.55, 3.79], [9.77, 4.88, 8.78], [7.51, 9.13, 10.06], [8.17, 1.12, 10.34]], "Si": [[6.47, 8.45, 0.13], [10.32, 3.54, 9.54], [0.0, 6.73, 3.84], [3.07, 3.64, 2.63], [7.75, 2.56, 5.31], [10.23, 6.68, 0.96], [2.31, 4.61, 6.87], [7.44, 6.52, 2.19], [2.91, 6.73, 3.21], [5.17, 10.63, 1.72], [4.78, 1.68, 10.38], [6.35, 5.99, 9.59], [8.99, 6.05, 7.98], [4.03, 4.46, 9.44], [4.14, 0.29, 6.11], [1.86, 7.42, 7.68], [1.6, 4.6, 0.17], [8.94, 0.2, 6.01], [7.34, 0.31, 3.56]]}}, "density": {"method": "The volume that VASP's r²SCAN+rVV10 gave after the learned potential's quench.", "known_error": "It was 4% from the measured density (root mean square) in 45 oxide glasses and dense films.", "g_per_cm3": 3.23}, "thermal_conductivity": {"method": "Calculated by the harmonic theory of Allen and Feldman, in r²SCAN+rVV10 without spin, by our plane-wave PAW DFT code. That relaxed the cell's atoms again at its volume, to 0.003 eV/Å, and found its force constants by perturbation theory, at 500 eV and Γ. They were interpolated to 4×4×4 wavevectors, with the long-ranged forces of the Born charges. A mode's diffusivity sums its couplings to the others by the heat flux, and we gave that sum's delta function a Gaussian's standard deviation of 1.5 meV, which is four spacings of the lower half of the modes. The modes have Bose–Einstein statistics, and the structure is frozen at every temperature. Anharmonicity, the long free paths of sound waves, any electrons' heat and a film's interfaces are left out.", "known_error": "It usually reads low, and it failed its check on films. For about 55 bulk oxide glasses at room temperature, it gave a median 0.8 of the measured value, and 0.65 to 1.1 for eight in ten. About a quarter of those were measured as diffusivities, which we multiplied by our own heat capacities. For 19 oxide and nitride films the median was 0.8 too, but that range was 0.5 to 1.6, and it predicted the changes between one laboratory's films no better than assuming none. In–Zn and In–Ga–Zn oxides read 0.45 to 0.75, and no oxide of Hf or Zr could be checked. Other temperatures are nearly unchecked, and the cold values can be much lower still, as Si₃N₄'s was at 100 K.", "at_300_k_w_per_m_k": 0.849, "along_x_y_and_z_at_300_k_w_per_m_k": [0.846, 0.806, 0.894], "by_temperature_w_per_m_k": {"100 K": 0.388, "150 K": 0.561, "200 K": 0.688, "250 K": 0.78, "300 K": 0.849, "400 K": 0.94, "500 K": 0.995, "600 K": 1.03}}, "dielectric_response": {"method": "Perturbation theory in r²SCAN+rVV10 by our DFT code, on a shifted 2×2×2 mesh, with the ions' part from the harmonic modes at Γ. One soft mode can dominate that part in a cell.", "known_error": "These weren't themselves checked against measurements. In 356 oxide cells both constants were a median 2% above those of a method in VASP, whose static constant erred by about 25% against measured oxides. That one was 1.6 to 1.8 times too high for five of nine films with much La or Zr, and only 0.4 to 0.6 of the four highest measured constants, those of Nb₂O₅, SrTa₂O₆, LaLuO₃ and a bismuth borate.", "electronic_dielectric_constant": 2.79, "static_dielectric_constant": 8.77, "mean_born_charges_e": {"Al": 2.75, "La": 3.9, "N": -2.14, "O": -1.83, "Si": 3.15}}, "run_times": ["r²SCAN+rVV10 relaxation, perturbation theory with a field and Allen–Feldman sums in our DFT code (99 atoms): 409 s on 16 vCPUs (AMD EPYC)."]}